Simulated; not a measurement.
{"formula": "Cd2P3I", "space_group": "C2/c", "property": "effective masses", "method": {"name": "r²SCAN without spin–orbit coupling or phonons, as the bare bands' conductivity masses, averaged over each edge's carriers at 300 K", "program": "The DFT code and BoltzTraP2 26.3.1", "known_error": "In our tests against HSE06 with spin–orbit coupling, r²SCAN's mean masses were 8% off for the electrons of 12 semiconductors and 13% off for the holes of nine, which were mostly too light."}, "notes": ["A carrier's mass is the harmonic mean over directions.", "The distance to the next band is the least at one k-point, among the states within 0.1 eV of the edge.", "Coordinates of k are in the reciprocal axes of the conventional cell.", "The remaining notes are on the crystal's structure and ground state.", "A measured crystal that otherwise matches it is reported with a distortion to a lower symmetry, which the calculated one lacks.", "The gap in r²SCAN is typically 20 to 30% too narrow, by our tests."], "structure": {"cell": {"a": 8.319, "b": 9.355, "c": 7.582, "beta": 99.58}, "sites": [["Cd", "8f", 0.2485, 0.1424, 0.2205], ["P", "4e", 0, 0.305, 0.25], ["P", "8f", 0.1106, 0.4545, 0.4612], ["I", "4e", 0, 0.8788, 0.25]], "relaxed_in": "r²SCAN", "starting_structure": "a calculated one from the Materials Project"}, "values": {"electron_mass_mₑ": 0.31, "electron_masses_by_direction_mₑ": {"at 10° from the normal to the bc plane": 0.24, "along b": 0.36, "at 10° from c": 0.37}, "electron_density_of_states_mass_mₑ": 0.49, "effective_density_of_conduction_states_at_300_K_per_cm3": 8.5e+18, "conduction_bottom_at": "near k = (0, 0.5, 0)", "distance_to_the_next_conduction_band_eV": 0.74, "hole_mass_mₑ": 0.7, "hole_masses_by_direction_mₑ": {"at 7° from the normal to the ab plane": 0.44, "at 7° from a": 0.81, "along b": 1.3}, "hole_density_of_states_mass_mₑ": 1.1, "effective_density_of_valence_states_at_300_K_per_cm3": 2.9e+19, "valence_top_at": "near k = (0.74, 0, −0.22)", "distance_to_the_next_valence_band_eV": 0.49}, "ground_state": {"method": "r²SCAN", "program": "dft", "energy_above_hull_meV_per_atom": 4, "magnetic_order": "none"}, "run_times": {"this_property": ["r²SCAN single point with band energies, 2 runs (12 atoms, 32 k-points): 9 s (bands at 1 k-point) and 23 s (bands at 56 k-points) on 4 vCPUs (AMD EPYC).", "r²SCAN single point with band energies, 5 runs (12 atoms, 32 k-points): from 9 s (bands at 258 k-points) to 21 s (bands at 283 k-points) on 16 vCPUs (AMD EPYC), summing to 75 s.", "BoltzTraP2, band interpolation and Boltzmann transport (12 atoms, 3 bands, 766 irreducible k-points): 26 s on 4 vCPUs (AMD EPYC).", "Together these used 24 vCPU-minutes."]}}